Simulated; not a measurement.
{"formula": "Ba3TaAs3O", "space_group": "Pnma", "property": "Bader charges", "method": {"name": "r²SCAN+rVV10, with Bader's analysis of the density", "program": "our DFT code", "known_error": "In our tests on over 100 crystals, our DFT code's and VASP's mean charges of an element differed by 0.01 e in the median, and by about 0.3 e at most, in perchlorates, where our DFT code's match a calculation with all the electrons."}, "notes": ["A Bader charge is not an oxidation state: in a salt it's usually smaller, and in an alloy it also counts how the atoms share the space.", "Our own script averages the atoms' charges, and gives any maximum of the density on a bond between two like atoms of a non-metal or metalloid to those atoms.", "The values leave out spin–orbit coupling.", "The remaining notes are on the crystal's structure and ground state.", "The gap in r²SCAN+rVV10 is typically 20 to 30% too narrow, by our tests."], "structure": {"cell": {"a": 6.747, "b": 11.113, "c": 13.498}, "sites": [["Ba", "4c", 0.2228, 0.25, 0.1267], ["Ba", "8d", 0.2433, 0.546, 0.3681], ["Ta", "4c", 0.162, 0.25, 0.545], ["As", "4c", 0.2238, 0.25, 0.3656], ["As", "8d", 0.2355, 0.5558, 0.1169], ["O", "4c", 0.3864, 0.25, 0.9464]], "relaxed_in": "r²SCAN+rVV10", "starting_structure": "a measured one from the Crystallography Open Database"}, "values": {"mean_charges_e": {"Ba": 1.41, "Ta": 1.75, "As": -1.55, "O": -1.3}, "mean_basin_volumes_Å3": {"Ba": 29.4, "Ta": 17.6, "As": 43.5, "O": 16.7}}, "ground_state": {"method": "r²SCAN+rVV10", "program": "our DFT code", "energy_above_hull_meV_per_atom": 0, "magnetic_order": "none"}, "run_times": {"this_property": ["Our DFT code, r²SCAN+rVV10 single point with Bader charges (32 atoms, 54 k-points): 50 s on 16 vCPUs (AMD EPYC)."]}}